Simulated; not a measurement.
{"material": "amorphous Si₅₅Y₄₀B₅ oxynitride with 43% N", "nominal_atomic_percent": {"B": 2.03, "N": 25.53, "O": 33.84, "Si": 22.35, "Y": 16.25}, "how_its_cells_were_made": "The learned potential PET-MAD-S 1.6 cooled 6 melts of about 100 atoms (starting temperature 4100 to 4500 K) at 110 to 120 K/ps, with its pressure corrected to DFT's, to 45% of their starting temperature, and then to 300 K in a few ps. VASP, in r²SCAN+rVV10 without spin, then relaxed each glass's atoms and volume at 0 K. Springs kept the hot anions from pairing. So fast a quench leaves more disorder than a real glass has, and the composition may really crystallise or unmix.", "caution": "Some of these results are doubtful; see the notes after them.", "cells": 6, "density": {"method": "The volume that VASP's r²SCAN+rVV10 gave after the learned potential's quench.", "known_error": "It was 4% from the measured density (root mean square) in 45 oxide glasses and dense films.", "g_per_cm3": 3.84}, "thermal_conductivity": {"method": "Calculated by the harmonic theory of Allen and Feldman, in r²SCAN+rVV10 without spin, by our plane-wave PAW DFT code. That relaxed each cell's atoms again at its volume, to 0.003 eV/Å, and found its force constants by perturbation theory, at 500 eV and Γ. They were interpolated to 4×4×4 wavevectors, with the long-ranged forces of the Born charges. A mode's diffusivity sums its couplings to the others by the heat flux, and we gave that sum's delta function a Gaussian's standard deviation of 1.4 to 1.5 meV, which is four spacings of the lower half of the modes. The modes have Bose–Einstein statistics, and the structure is frozen at every temperature. Anharmonicity, the long free paths of sound waves, any electrons' heat and a film's interfaces are left out.", "known_error": "It usually reads low, and it failed its check on films. For about 55 bulk oxide glasses at room temperature, it gave a median 0.8 of the measured value, and 0.65 to 1.1 for eight in ten. About a quarter of those were measured as diffusivities, which we multiplied by our own heat capacities. For 19 oxide and nitride films the median was 0.8 too, but that range was 0.5 to 1.6, and it predicted the changes between one laboratory's films no better than assuming none. In–Zn and In–Ga–Zn oxides read 0.45 to 0.75, and no oxide of Hf or Zr could be checked. Other temperatures are nearly unchecked, and the cold values can be much lower still, as Si₃N₄'s was at 100 K.", "numerical_tests": "In tests on three to fourteen oxide cells each, other k-points, a higher cutoff or HSE06 moved the value at 300 K by under 2%. Twice the atoms moved Al₂O₃'s by 2%, and SiO₂'s by −1 ± 8%. VASP's force constants, with our own sum, agreed within 3% in two cells.", "cautions": ["Some of these results are doubtful; see the notes after them."], "at_300_k_w_per_m_k": 0.774, "its_standard_error_over_the_cells": 0.02, "by_cell_at_300_k_w_per_m_k": {"1": 0.73, "2": 0.834, "3": 0.812, "4": 0.737, "5": 0.758, "6": 0.773}, "thermal_diffusivity_at_300_k_mm2_per_s": 0.372, "by_temperature_w_per_m_k": {"100 K": 0.384, "150 K": 0.534, "200 K": 0.64, "250 K": 0.717, "300 K": 0.774, "400 K": 0.85, "500 K": 0.896, "600 K": 0.925}, "notes_on_the_results": {"cautions": ["In cell 4, some interpolated modes away from Γ are imaginary, and are left out."]}}, "minimum_thermal_conductivity": {"method": "Cahill and Pohl's formula, for comparison, with the speeds of sound from Voigt's averages of VASP's r²SCAN+rVV10 elastic constants. For those a learned potential proposed how the ions follow a strain.", "known_error": "For about 75 oxides and nitrides, the value at 300 K was a median 1.0 times the measured one, and 0.7 to 1.6 for eight in ten. Such cells' Young's moduli average about a fifth under the measured ones, so the speeds are probably a tenth low.", "longitudinal_and_transverse_speeds_km_per_s": [6.38, 3.38], "at_300_k_w_per_m_k": 1.1, "at_high_temperature_w_per_m_k": 1.3}, "thermodynamics": {"method": "Our harmonic sums over the same r²SCAN+rVV10 modes of our DFT code, at constant volume.", "known_error": "They weren't checked against measurements. They leave out anharmonicity, expansion, the glass transition and the configurational entropy.", "heat_capacity_j_per_g_k": {"100 K": 0.2, "150 K": 0.312, "200 K": 0.405, "250 K": 0.481, "300 K": 0.542, "400 K": 0.63, "500 K": 0.686, "600 K": 0.723}, "vibrational_entropy_at_300_k_j_per_k_and_mole_of_atoms": 15.6, "zero_point_energy_mev_per_atom": 90.8}, "vibrations": {"method": "Our sums over the same harmonic r²SCAN+rVV10 modes and Allen–Feldman diffusivities of our DFT code, with the cells pooled. A participation ratio is 1 where all atoms share a mode's energy equally.", "known_error": "They weren't checked against measurements. In four cells of various glasses, VASP's wavenumbers agreed within about 5 cm⁻¹ (root mean square). So small a cell describes the lowest band poorly, and overstates a localised mode's participation ratio.", "columns": ["per cent of the modes", "their mean diffusivity in mm²/s", "per cent of the conductivity at 300 K", "their mean participation ratio at Γ", "per cent of the infrared intensity at Γ, by the Born charges of every cell"], "by_wavenumber_per_cm": {"0 to 100": [5.7, 0.756, 17.6, 0.19, 0.7], "100 to 200": [14.9, 0.492, 29.0, 0.29, 3.8], "200 to 300": [14.0, 0.368, 18.9, 0.42, 6.5], "300 to 400": [12.5, 0.308, 12.6, 0.4, 6.2], "400 to 500": [12.0, 0.298, 10.2, 0.38, 11.2], "500 to 600": [8.9, 0.263, 5.7, 0.33, 7.1], "600 to 700": [5.8, 0.139, 1.6, 0.21, 4.8], "700 to 800": [5.9, 0.131, 1.2, 0.18, 10.1], "800 to 900": [6.6, 0.163, 1.3, 0.16, 17.4], "900 to 1000": [6.8, 0.185, 1.2, 0.15, 16.9], "1000 to 1100": [4.2, 0.177, 0.5, 0.09, 7.2], "1100 to 1200": [1.8, 0.095, 0.1, 0.03, 3.6], "1200 to 1300": [0.5, 0.051, 0.0, 0.03, 1.4], "1300 to 1400": [0.3, 0.049, 0.0, 0.02, 1.2], "1700 to 1800": [0.1, 0.015, 0.0, 0.02, 0.6], "1800 to 1900": [0.1, 0.058, 0.0, 0.02, 0.8], "1900 to 2000": [0.1, 0.033, 0.0, 0.02, 0.5]}}, "dielectric_response": {"method": "Perturbation theory in r²SCAN+rVV10 by our DFT code, on a shifted 2×2×2 mesh, with the ions' part from the harmonic modes at Γ. One soft mode can dominate that part in a cell, so these are medians over every cell.", "known_error": "These weren't themselves checked against measurements. In 356 oxide cells both constants were a median 2% above those of a method in VASP, whose static constant erred by about 25% against measured oxides. That one was 1.6 to 1.8 times too high for five of nine films with much La or Zr, and only 0.4 to 0.6 of the four highest measured constants, those of Nb₂O₅, SrTa₂O₆, LaLuO₃ and a bismuth borate.", "electronic_dielectric_constant": 3.74, "static_dielectric_constant": 12.5, "mean_born_charges_e": {"B": 1.94, "N": -2.46, "O": -2.11, "Si": 3.15, "Y": 3.68}}, "notes_on_the_results": {"caution": ["In these cells, as last relaxed in r²SCAN+rVV10 by our DFT code, boron has only two neighbours within 2 Å at 5 of 12 sites. The learned potential's fast quench often leaves such atoms, which a real glass needn't have. In r²SCAN+rVV10, cells with them typically have a harmonic mode at 1,800 to 2,100 cm⁻¹, which cells without them lack."]}, "run_times": ["r²SCAN+rVV10 relaxation, perturbation theory with a field and Allen–Feldman sums in our DFT code, 6 runs (96 to 101 atoms): 449 to 783 s each on 16 vCPUs (AMD EPYC)."]}